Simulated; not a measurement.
{"formula": "MnB2", "space_group": "P6/mmm", "property": "vacancy", "of": {"defect": "Mn vacancy", "charge": 0}, "method": {"name": "r²SCAN supercell, relaxed in a fixed cell", "program": "dft", "known_error": "In 25 pure metals the vacancy's energy was 0.3 eV from the measured one on average and up to 1.1 eV off; no alloy or metallic compound was checked, and of magnetic compounds only two oxides, whose O vacancies were 0.3 and 0.9 eV too high."}, "notes": ["It is in an antiferromagnetic supercell of 96 atoms that repeats every 10.0 Å.", "In the compound the chemical potential of Mn is at most its element's, and wherever it is lower, the vacancy costs less by as much.", "The remaining notes are on the crystal's structure and ground state.", "r²SCAN can give a metal moments that are too large, or that the real one lacks, and can choose the wrong order."], "structure": {"cell": {"a": 3.005, "c": 3.02}, "sites": [["Mn", "1a", 0, 0, 0], ["B", "2d", "1/3", "2/3", 0.5]], "relaxed_in": "r²SCAN", "starting_structure": "a measured one from the Crystallography Open Database"}, "values": {"formation_energy_with_its_atom_put_in_its_element_eV": 1.54, "the_same_with_no_atom_moved_eV": 1.7, "element_as": "antiferromagnetic δ-Mn (space group Im-3m, lower in r²SCAN than its usual form)", "change_of_net_moment_muB": 4.6}, "ground_state": {"method": "r²SCAN", "program": "dft", "energy_above_hull_meV_per_atom": 3, "magnetic_order": "antiferromagnetic"}, "notes_on_the_results": {"notes": ["Relaxing moves the nearest atoms: 12 B by 0.04 Å inwards on average.", "A learned potential (PET-OMat) gave DFT its first guess, and found no other low minimum by pushing the atoms around this vacancy."]}, "run_times": {"this_property": ["The learned potential PET-OMat, relaxations of a supercell with a vacancy (95 atoms, 1 defect position): 32 s on 16 vCPUs (AMD EPYC).", "r²SCAN relaxation in a fixed cell, 2 runs (3×3×3 k-mesh, spin-polarised, 4 steps): 46 s (96 atoms) and 54 s (95 atoms) on 16 vCPUs (AMD EPYC).", "r²SCAN single point, 3 runs (spin-polarised): from 23 s (6 atoms, 3,072 k-points) to 2.2 min (95 atoms, 192 k-points) on 16 vCPUs (AMD EPYC), summing to 3.2 min.", "r²SCAN single point (6 atoms, 432 k-points, spin-polarised): 5 s on 4 vCPUs (AMD EPYC).", "Together these used 86 vCPU-minutes.", "Its runs, timed or not, include those on the perfect crystal, but not any shared ones behind its element's energy."]}}